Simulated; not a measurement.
{"title": "Infrared bands before and after a step. Neutral ligand's displacement, on β-Si₃N₄(0001) with 6.0 NH₂ and 6.0 NH per nm²: a surface N displaces CO from Ru(dmbd)(CO)₃", "sort": "neutral ligand's displacement", "process": "Steps of this sort occur in a precursor's half-cycle of atomic layer deposition. These molecules and this surface are one of many combinations that were calculated for comparison, and need not be a working process.", "equation": "Ru(dmbd)(CO)₃ → Ru(dmbd)(CO)₂* + CO", "notation": "A star marks what is bound to the surface. dmbd is 2,3-dimethylbutadiene and CO is carbonyl.", "surface": "β-Si₃N₄(0001) with 6.0 NH₂ and 6.0 NH per nm²", "molecules": ["Ru(dmbd)(CO)₃, tricarbonyl(2,3-dimethylbutadiene)ruthenium", "CO, carbon monoxide"], "series": [{"series": "on several surfaces: a surface X displaces CO from Ru(dmbd)(CO)₃", "what_changes": "the surface", "here": "β-Si₃N₄(0001) with 6.0 NH₂ and 6.0 NH per nm²"}, {"series": "on β-Si₃N₄(0001) with 6.0 NH₂ and 6.0 NH per nm²: a surface N displaces CO from a precursor of Ru", "what_changes": "the rest of the precursor", "here": "Ru(dmbd)(CO)₃"}], "method": {"structures": "The slab was cut from the bulk crystal, with five atomic planes. Its lowest layers are held at the bulk's places, and their cut bonds are capped with H. Its top was annealed with the learned potential PET-MAD-S 1.6, and r²SCAN+rVV10 then chose among several forms. The cell has r²SCAN+rVV10's own lattice constants. The crystal's own narrow channels run straight through the slab, to its held back. A learned potential (or in a few steps a rule) proposed the step's product, and r²SCAN+rVV10 in our DFT code relaxed it and the surface before the step. Lower forms may exist. The periodic cell is 13.16 by 13.16 Å at 120°, with about 10 Å of vacuum along z. For this record each method relaxed all but the 60 held atoms again, in that same cell, by our quasi-Newton optimiser on VASP's forces, to 0.015 eV/Å unless a doubt says otherwise.", "dft": "Plane-wave PAW DFT in VASP 6.6.1, with a cutoff of 520 eV, the Γ point alone, Gaussian smearing of 0.01 eV, a dipole correction, and no spin unless a note says so. A value is r²SCAN+rVV10's unless it names another method.", "vibrations": "Each method's force constants are from central differences of its forces, at ±0.03 Å, or ±0.015 Å for an H on C, N, O, F or another H. Only the atoms whose positions are listed move: the added and the reacting groups, some other groups whose bond to H the step stretches, shortens or turns, and some of the atoms that hold them. The others are held in place, and atoms that a translation of the slab relates share their constants.", "bands": "A band gathers nearby modes with one assignment, and gives their summed intensity and their mean wavenumber, weighted by the intensities of r²SCAN+rVV10's modes. Another method's modes, and those with every moving H replaced by D, are matched by overlap, and left out where that is poor. Modes under 300 cm⁻¹ aren't given, nor the slab's own, nor most that are dark because like groups move out of phase. A band's coupling is the kinetic energy that the held neighbours would have as free masses, as a share of its own. It's stated from 4%, where the band is less sure, and the band is left out from 8%, or from 30% for a ligand's own motion. Some that are given still lie among the slab's own phonons, and would mix with them.", "assignments": "Our code makes the assignments, by each bond's share of the potential energy and the bends' kinetic energies. Shares are rough for bends, and for bonds in a ring or a bridge, so a name with a share under half is unsure too. “On” lists a group's bonded neighbours, and a dash says nothing of a bond's order. Symmetric and antisymmetric compare a bridge's bonds to like atoms, and otherwise the like bonds of the atom that is named first. A skeletal bend changes the directions of the named atom's bonds to heavy atoms. Its share is scaled down above 1100 cm⁻¹, where such motion is mostly recoil. A group is called hydrogen-bonded if its H points towards a C, N, O or F within 2.2 Å, and weakly so within 2.6 Å. Those limits are 2.3 and 2.9 Å for a heavier chalcogen or halogen, and 1.8 and 2.05 Å for a hydride. A force constant is the Cartesian one between the bond's two atoms, along the bond, and not a valence one.", "intensities": "An intensity is the usual double-harmonic one, per mole of cells, for only the named directions of the field. The normal one is from the slope of the whole cell's dipole, so it includes the slab's screening, and is that for a field in the vacuum. That slope is found from the forces in fields of ±0.1 V/Å in PBEsol, and otherwise from the displacements. The in-plane one sums both directions, from PBEsol's Born charges by perturbation theory, with no dipole correction. These are rough on so few k-points, and what their sum misses zero by is taken off the slab's own heavy atoms.", "anharmonicity": "“With anharmonicity” is an estimate for stretches of H, which takes each bond as a Morse oscillator whose exponent is from DFT's forces at ±0.06 Å, with one exponent for all of a carbon's H. It's rough for hydrogen-bonded groups."}, "known_errors": ["Against 27 measured bands of groups on oxides and nitrides, mostly as powders or films, r²SCAN+rVV10's wavenumbers (with anharmonicity for stretches of H, and otherwise harmonic) are a median 1.5% off, or 27 cm⁻¹, with 11 too high. 25 are within 6%, and the worst is 9% off. Of 24 differences of 20 cm⁻¹ or more between like bands, 19 have the right sign, and their median error is 60%. 2 more measured bands couldn't be matched with a calculated one. 1 hadn't finished, and couldn't turn the verdict. That missed our marks, which were a median of 2.5%, nine in ten within 6%, four signs in five, and differences to 50%.", "Intensities weren't checked on surfaces. In 21 measured bands of 8 small gases, r²SCAN+rVV10's are a median 18% off, and lie between 0.7 and 1.6 times the measured ones, which are themselves unsure by 10 to 20%.", "The former's intensities of over 10 km/mol changed by a median of under 1% (at most 87%).", "The former's intensities of over 10 km/mol changed by a median 3% (at most 25%).", "Wavenumbers are unscaled, and are for this one structure at rest, with its periodic images moving in phase. Overtones, Fermi resonances, line widths, temperature, other conformers and sites, and coupling to groups that are held are all left out."], "before_the_step": {"moving_atoms": "Si₅N₇H₁₂", "modes_given": "30 of 72", "bands": [{"assignment": "antisymmetric N–H stretch of weakly hydrogen-bonded NH₂ on Si", "at": "N134 N143 N144 N152 N153", "modes": 5, "harmonic_per_cm": {"r²SCAN+rVV10": 3600, "rev-vdW-DF2": 3491, "PBEsol": 3509}, "with_anharmonicity_per_cm": 3441, "harmonic_with_D_per_cm": 2654, "bond_Å": {"r²SCAN+rVV10": 1.011, "rev-vdW-DF2": 1.021, "PBEsol": 1.023}, "force_constant_eV_per_Å2": 41.8, "hydrogen_bond": "2.24 Å from H to N"}, {"assignment": "symmetric N–H stretch of weakly hydrogen-bonded NH₂ on Si", "at": "N134 N143 N144 N152 N153", "modes": 5, "harmonic_per_cm": {"r²SCAN+rVV10": 3498, "rev-vdW-DF2": 3392, "PBEsol": 3367}, "with_anharmonicity_per_cm": 3339, "harmonic_with_D_per_cm": 2529, "normal_intensity_km_per_mol": {"r²SCAN+rVV10": 0.0, "rev-vdW-DF2": 0.2, "PBEsol": 11}, "bond_Å": {"r²SCAN+rVV10": 1.011, "rev-vdW-DF2": 1.021, "PBEsol": 1.023}, "force_constant_eV_per_Å2": 41.8, "hydrogen_bond": "2.24 Å from H to N"}, {"assignment": "N–H stretch of weakly hydrogen-bonded NH on two Si", "at": "N98 N101", "modes": 2, "harmonic_per_cm": {"r²SCAN+rVV10": 3394, "rev-vdW-DF2": 3260, "PBEsol": 3161}, "with_anharmonicity_per_cm": 3222, "harmonic_with_D_per_cm": 2479, "bond_Å": {"r²SCAN+rVV10": 1.021, "rev-vdW-DF2": 1.032, "PBEsol": 1.04}, "force_constant_eV_per_Å2": 38.1, "hydrogen_bond": "2.24 Å from H to N"}, {"assignment": "scissor of NH₂ on Si", "at": "N134 N143 N144 N152 N153", "modes": 5, "harmonic_per_cm": {"r²SCAN+rVV10": 1532, "rev-vdW-DF2": 1483, "PBEsol": 1445}, "range_per_cm": [1522, 1535], "by_field_per_cm": {"normal": 1535, "in_plane": 1524}, "harmonic_with_D_per_cm": 1151}, {"assignment": "bend of NH on two Si", "at": "N98 N101", "modes": 2, "harmonic_per_cm": {"r²SCAN+rVV10": 1215, "rev-vdW-DF2": 1191, "PBEsol": 1189}, "range_per_cm": [1210, 1227], "by_field_per_cm": {"normal": 1226, "in_plane": 1215}, "harmonic_with_D_per_cm": 1031}, {"assignment": "antisymmetric Si–N stretch of NH on two Si", "at": "N101", "coupling_percent": 5, "modes": 1, "harmonic_per_cm": {"r²SCAN+rVV10": 949, "rev-vdW-DF2": 926, "PBEsol": 931}, "bond_Å": {"r²SCAN+rVV10": 1.709, "rev-vdW-DF2": 1.718, "PBEsol": 1.718}, "force_constant_eV_per_Å2": 20.4}, {"assignment": "rock of NH₂ on Si", "at": "N134 N143 N144 N152 N153", "modes": 5, "harmonic_per_cm": {"r²SCAN+rVV10": 879, "rev-vdW-DF2": 865, "PBEsol": 874}, "range_per_cm": [870, 909], "by_field_per_cm": {"normal": 902, "in_plane": 878}, "harmonic_with_D_per_cm": 703}, {"assignment": "Si–N stretch of NH₂ on Si", "at": "N134 N143 N144 N152 N153", "mixed_with": "motion of the slab's own bonds (14%)", "modes": 5, "harmonic_per_cm": {"r²SCAN+rVV10": 834, "rev-vdW-DF2": 809, "PBEsol": 824}, "range_per_cm": [825, 848], "by_field_per_cm": {"normal": 848, "in_plane": 831}, "harmonic_with_D_per_cm": 791, "bond_Å": {"r²SCAN+rVV10": 1.728, "rev-vdW-DF2": 1.741, "PBEsol": 1.732}, "force_constant_eV_per_Å2": 20.2}], "strongest_left_out_for_their_coupling": ["wag of NH₂ on Si", "torsion of NH₂ on Si", "bend of NH on two Si", "antisymmetric Si–N stretch of NH on two Si", "symmetric Si–N stretch of NH on two Si", "skeletal bend at NH on two Si"]}, "after_the_step": {"moving_atoms": "RuSi₅C₈H₂₂N₇O₂", "modes_given": "69 of 135", "bands": [{"assignment": "antisymmetric N–H stretch of hydrogen-bonded NH₂ on Si", "at": "N143", "mixed_with": "antisymmetric N–H stretch of weakly hydrogen-bonded NH₂ on Si (17%)", "modes": 1, "harmonic_per_cm": {"r²SCAN+rVV10": 3633, "rev-vdW-DF2": 3524, "PBEsol": 3498}, "with_anharmonicity_per_cm": 3474, "harmonic_with_D_per_cm": 2681, "bond_Å": {"r²SCAN+rVV10": 1.008, "rev-vdW-DF2": 1.018, "PBEsol": 1.021}, "force_constant_eV_per_Å2": 42.7, "hydrogen_bond": "2.14 Å from H to N or O"}, {"assignment": "antisymmetric N–H stretch of weakly hydrogen-bonded NH₂ on Si", "at": "N144 N152", "modes": 2, "harmonic_per_cm": {"r²SCAN+rVV10": 3624, "rev-vdW-DF2": 3515, "PBEsol": 3518}, "range_per_cm": [3604, 3631], "with_anharmonicity_per_cm": 3464, "harmonic_with_D_per_cm": 2672, "normal_intensity_km_per_mol": {"r²SCAN+rVV10": 1.3, "rev-vdW-DF2": 0.2, "PBEsol": 31}, "bond_Å": {"r²SCAN+rVV10": 1.01, "rev-vdW-DF2": 1.019, "PBEsol": 1.021}, "force_constant_eV_per_Å2": 42.3, "hydrogen_bond": "2.33 Å from H to C or N"}, {"assignment": "antisymmetric N–H stretch of NH₂ on Si", "at": "N153", "modes": 1, "harmonic_per_cm": {"r²SCAN+rVV10": 3562, "rev-vdW-DF2": 3454, "PBEsol": 3478}, "with_anharmonicity_per_cm": 3404, "harmonic_with_D_per_cm": 2623, "normal_intensity_km_per_mol": {"r²SCAN+rVV10": 0.6, "rev-vdW-DF2": 0.5, "PBEsol": 0.6}, "bond_Å": {"r²SCAN+rVV10": 1.014, "rev-vdW-DF2": 1.024, "PBEsol": 1.024}, "force_constant_eV_per_Å2": 41.1}, {"assignment": "symmetric N–H stretch of hydrogen-bonded NH₂ on Si", "at": "N143", "modes": 1, "harmonic_per_cm": {"r²SCAN+rVV10": 3532, "rev-vdW-DF2": 3425, "PBEsol": 3386}, "with_anharmonicity_per_cm": 3372, "harmonic_with_D_per_cm": 2552, "in_plane_intensity_km_per_mol": {"PBEsol": 1.3}, "bond_Å": {"r²SCAN+rVV10": 1.008, "rev-vdW-DF2": 1.018, "PBEsol": 1.021}, "force_constant_eV_per_Å2": 42.6, "hydrogen_bond": "2.15 Å from H to N or O"}, {"assignment": "N–H stretch of hydrogen-bonded NH on two Si", "at": "N101", "modes": 1, "harmonic_per_cm": {"r²SCAN+rVV10": 3522, "rev-vdW-DF2": 3404, "PBEsol": 3375}, "with_anharmonicity_per_cm": 3357, "harmonic_with_D_per_cm": 2573, "bond_Å": {"r²SCAN+rVV10": 1.012, "rev-vdW-DF2": 1.022, "PBEsol": 1.025}, "force_constant_eV_per_Å2": 41.1, "hydrogen_bond": "2.20 Å from H to N"}, {"assignment": "symmetric N–H stretch of weakly hydrogen-bonded NH₂ on Si", "at": "N144 N152", "modes": 2, "harmonic_per_cm": {"r²SCAN+rVV10": 3512, "rev-vdW-DF2": 3405, "PBEsol": 3392}, "range_per_cm": [3508, 3525], "by_field_per_cm": {"normal": 3516, "in_plane": 3511}, "with_anharmonicity_per_cm": 3352, "harmonic_with_D_per_cm": 2540, "bond_Å": {"r²SCAN+rVV10": 1.01, "rev-vdW-DF2": 1.019, "PBEsol": 1.021}, "force_constant_eV_per_Å2": 42.2, "hydrogen_bond": "2.36 Å from H to C or N"}, {"assignment": "antisymmetric N–H stretch of hydrogen-bonded NH₂ on Ru and Si", "at": "N134", "modes": 1, "harmonic_per_cm": {"r²SCAN+rVV10": 3481, "rev-vdW-DF2": 3370, "PBEsol": 3384}, "with_anharmonicity_per_cm": 3322, "harmonic_with_D_per_cm": 2553, "normal_intensity_km_per_mol": {"r²SCAN+rVV10": 0.0, "rev-vdW-DF2": 0.2, "PBEsol": 1.8}, "bond_Å": {"r²SCAN+rVV10": 1.019, "rev-vdW-DF2": 1.029, "PBEsol": 1.03}, "force_constant_eV_per_Å2": 39.3}, {"assignment": "symmetric N–H stretch of NH₂ on Si", "at": "N153", "modes": 1, "harmonic_per_cm": {"r²SCAN+rVV10": 3475, "rev-vdW-DF2": 3370, "PBEsol": 3391}, "with_anharmonicity_per_cm": 3317, "harmonic_with_D_per_cm": 2513, "normal_intensity_km_per_mol": {"r²SCAN+rVV10": 0.6, "rev-vdW-DF2": 0.4, "PBEsol": 1.0}, "bond_Å": {"r²SCAN+rVV10": 1.014, "rev-vdW-DF2": 1.024, "PBEsol": 1.024}, "force_constant_eV_per_Å2": 41.1}, {"assignment": "N–H stretch of weakly hydrogen-bonded NH on two Si", "at": "N98", "modes": 1, "harmonic_per_cm": {"r²SCAN+rVV10": 3453, "rev-vdW-DF2": 3338, "PBEsol": 3315}, "with_anharmonicity_per_cm": 3288, "harmonic_with_D_per_cm": 2523, "bond_Å": {"r²SCAN+rVV10": 1.017, "rev-vdW-DF2": 1.027, "PBEsol": 1.031}, "force_constant_eV_per_Å2": 39.5, "hydrogen_bond": "2.37 Å from H to N"}, {"assignment": "symmetric N–H stretch of hydrogen-bonded NH₂ on Ru and Si", "at": "N134", "modes": 1, "harmonic_per_cm": {"r²SCAN+rVV10": 3375, "rev-vdW-DF2": 3263, "PBEsol": 3224}, "with_anharmonicity_per_cm": 3208, "harmonic_with_D_per_cm": 2447, "bond_Å": {"r²SCAN+rVV10": 1.023, "rev-vdW-DF2": 1.033, "PBEsol": 1.037}, "force_constant_eV_per_Å2": 37.6, "hydrogen_bond": "2.16 Å from H to N"}, {"assignment": "antisymmetric C–H stretch of CH₂ on C and Ru", "at": "C161 C166", "modes": 2, "harmonic_per_cm": {"r²SCAN+rVV10": 3165, "rev-vdW-DF2": 3081, "PBEsol": 3091}, "range_per_cm": [3155, 3185], "with_anharmonicity_per_cm": 3037, "harmonic_with_D_per_cm": 2355, "normal_intensity_km_per_mol": {"r²SCAN+rVV10": 4.0, "rev-vdW-DF2": 3.9, "PBEsol": 2.3}, "in_plane_intensity_km_per_mol": {"PBEsol": 13}, "bond_Å": {"r²SCAN+rVV10": 1.087, "rev-vdW-DF2": 1.095, "PBEsol": 1.097}, "force_constant_eV_per_Å2": 31.6}, {"assignment": "antisymmetric C–H stretch of CH₃ on C", "at": "C163 C165", "modes": 4, "harmonic_per_cm": {"r²SCAN+rVV10": 3092, "rev-vdW-DF2": 3004, "PBEsol": 3023}, "range_per_cm": [3069, 3115], "with_anharmonicity_per_cm": 2964, "harmonic_with_D_per_cm": 2287, "normal_intensity_km_per_mol": {"r²SCAN+rVV10": 13, "rev-vdW-DF2": 8.1, "PBEsol": 7.6}, "in_plane_intensity_km_per_mol": {"PBEsol": 27}, "bond_Å": {"r²SCAN+rVV10": 1.093, "rev-vdW-DF2": 1.101, "PBEsol": 1.103}, "force_constant_eV_per_Å2": 29.8}, {"assignment": "symmetric C–H stretch of CH₂ on C and Ru", "at": "C161 C166", "modes": 2, "harmonic_per_cm": {"r²SCAN+rVV10": 3085, "rev-vdW-DF2": 3005, "PBEsol": 3011}, "range_per_cm": [3080, 3103], "by_field_per_cm": {"normal": 3080, "in_plane": 3095}, "with_anharmonicity_per_cm": 2957, "harmonic_with_D_per_cm": 2241, "normal_intensity_km_per_mol": {"r²SCAN+rVV10": 22, "rev-vdW-DF2": 22, "PBEsol": 18}, "in_plane_intensity_km_per_mol": {"PBEsol": 12}, "bond_Å": {"r²SCAN+rVV10": 1.087, "rev-vdW-DF2": 1.095, "PBEsol": 1.097}, "force_constant_eV_per_Å2": 31.6}, {"assignment": "symmetric C–H stretch of CH₃ on C", "at": "C163 C165", "modes": 2, "harmonic_per_cm": {"r²SCAN+rVV10": 3001, "rev-vdW-DF2": 2920, "PBEsol": 2935}, "range_per_cm": [2999, 3004], "with_anharmonicity_per_cm": 2874, "harmonic_with_D_per_cm": 2162, "normal_intensity_km_per_mol": {"r²SCAN+rVV10": 13, "rev-vdW-DF2": 13, "PBEsol": 9.6}, "in_plane_intensity_km_per_mol": {"PBEsol": 61}, "bond_Å": {"r²SCAN+rVV10": 1.096, "rev-vdW-DF2": 1.105, "PBEsol": 1.106}, "force_constant_eV_per_Å2": 29.1}, {"assignment": "C–O stretch of CO on Ru", "at": "O180 O182", "modes": 1, "harmonic_per_cm": {"r²SCAN+rVV10": 2013, "rev-vdW-DF2": 1953, "PBEsol": 1973}, "harmonic_with_D_per_cm": 2013, "normal_intensity_km_per_mol": {"r²SCAN+rVV10": 1.9, "rev-vdW-DF2": 0.9, "PBEsol": 0.8}, "bond_Å": {"r²SCAN+rVV10": 1.16, "rev-vdW-DF2": 1.169, "PBEsol": 1.169}, "force_constant_eV_per_Å2": 93.3}, {"assignment": "C–O stretch of CO on Ru", "at": "O180 O182", "modes": 1, "harmonic_per_cm": {"r²SCAN+rVV10": 1947, "rev-vdW-DF2": 1890, "PBEsol": 1910}, "harmonic_with_D_per_cm": 1946, "normal_intensity_km_per_mol": {"r²SCAN+rVV10": 0.1, "rev-vdW-DF2": 0.0, "PBEsol": 0.2}, "bond_Å": {"r²SCAN+rVV10": 1.162, "rev-vdW-DF2": 1.172, "PBEsol": 1.171}, "force_constant_eV_per_Å2": 91.5}, {"assignment": "scissor of NH₂ on Ru and Si", "at": "N134", "modes": 1, "harmonic_per_cm": {"r²SCAN+rVV10": 1588, "rev-vdW-DF2": 1546, "PBEsol": 1523}, "harmonic_with_D_per_cm": 1168}, {"assignment": "scissor of NH₂ on Si", "at": "N143 N144 N152 N153", "modes": 4, "harmonic_per_cm": {"r²SCAN+rVV10": 1539, "rev-vdW-DF2": 1490, "PBEsol": 1455}, "range_per_cm": [1524, 1566], "by_field_per_cm": {"normal": 1543, "in_plane": 1534}, "harmonic_with_D_per_cm": 1157}, {"assignment": "C–C stretch of C on three C and Ru", "at": "C164", "share_percent": 27, "mixed_with": "antisymmetric deformation of CH₃ on C (25%)", "modes": 1, "harmonic_per_cm": {"r²SCAN+rVV10": 1517, "rev-vdW-DF2": 1475, "PBEsol": 1480}, "normal_intensity_km_per_mol": {"r²SCAN+rVV10": 0.1, "rev-vdW-DF2": 0.0, "PBEsol": 0.1}, "in_plane_intensity_km_per_mol": {"PBEsol": 14}, "bond_Å": {"r²SCAN+rVV10": 1.417, "rev-vdW-DF2": 1.424, "PBEsol": 1.423}, "force_constant_eV_per_Å2": 29.2}, {"assignment": "scissor of CH₂ on C and Ru", "at": "C161 C166", "share_percent": 59, "mixed_with": "antisymmetric deformation of CH₃ on C (16%)", "modes": 2, "harmonic_per_cm": {"r²SCAN+rVV10": 1490, "rev-vdW-DF2": 1449, "PBEsol": 1434}, "range_per_cm": [1483, 1501], "normal_intensity_km_per_mol": {"r²SCAN+rVV10": 1.4, "rev-vdW-DF2": 0.6, "PBEsol": 0.3}, "in_plane_intensity_km_per_mol": {"PBEsol": 16}}, {"assignment": "antisymmetric deformation of CH₃ on C", "at": "C163 C165", "share_percent": 71, "modes": 4, "harmonic_per_cm": {"r²SCAN+rVV10": 1469, "rev-vdW-DF2": 1426, "PBEsol": 1402}, "range_per_cm": [1449, 1480], "harmonic_with_D_per_cm": 1059, "normal_intensity_km_per_mol": {"r²SCAN+rVV10": 7.8, "rev-vdW-DF2": 8.0, "PBEsol": 9.8}, "in_plane_intensity_km_per_mol": {"PBEsol": 22}}, {"assignment": "umbrella of CH₃ on C", "at": "C163 C165", "share_percent": 79, "modes": 2, "harmonic_per_cm": {"r²SCAN+rVV10": 1395, "rev-vdW-DF2": 1360, "PBEsol": 1341}, "range_per_cm": [1391, 1399], "normal_intensity_km_per_mol": {"r²SCAN+rVV10": 3.5, "rev-vdW-DF2": 3.3, "PBEsol": 4.9}, "in_plane_intensity_km_per_mol": {"PBEsol": 22}}, {"assignment": "C–C stretch of CH₂ on C and Ru", "at": "C161 C166", "share_percent": 20, "mixed_with": "umbrella of CH₃ on C (18%)", "modes": 1, "harmonic_per_cm": {"r²SCAN+rVV10": 1342, "rev-vdW-DF2": 1311, "PBEsol": 1297}, "normal_intensity_km_per_mol": {"r²SCAN+rVV10": 0.1, "rev-vdW-DF2": 0.1, "PBEsol": 1.0}, "in_plane_intensity_km_per_mol": {"PBEsol": 3.9}, "bond_Å": {"r²SCAN+rVV10": 1.445, "rev-vdW-DF2": 1.449, "PBEsol": 1.446}, "force_constant_eV_per_Å2": 26.1}, {"assignment": "C–C stretch of CH₂ on C and Ru", "at": "C161 C166", "share_percent": 44, "mixed_with": "C–C stretch of CH₃ on C (28%)", "modes": 1, "harmonic_per_cm": {"r²SCAN+rVV10": 1272, "rev-vdW-DF2": 1247, "PBEsol": 1261}, "harmonic_with_D_per_cm": 1300, "normal_intensity_km_per_mol": {"r²SCAN+rVV10": 0.2, "rev-vdW-DF2": 0.1, "PBEsol": 0.0}, "in_plane_intensity_km_per_mol": {"PBEsol": 0.8}, "bond_Å": {"r²SCAN+rVV10": 1.445, "rev-vdW-DF2": 1.449, "PBEsol": 1.446}, "force_constant_eV_per_Å2": 26.1}, {"assignment": "rock of CH₂ on C and Ru", "at": "C161 C166", "share_percent": 25, "mixed_with": "rock of CH₃ on C (23%); twist of CH₂ on C and Ru (16%)", "modes": 1, "harmonic_per_cm": {"r²SCAN+rVV10": 1201, "rev-vdW-DF2": 1167, "PBEsol": 1159}, "normal_intensity_km_per_mol": {"r²SCAN+rVV10": 2.4, "rev-vdW-DF2": 1.2, "PBEsol": 1.7}, "in_plane_intensity_km_per_mol": {"PBEsol": 3.1}}, {"assignment": "bend of NH on two Si", "at": "N98", "modes": 1, "harmonic_per_cm": {"r²SCAN+rVV10": 1197, "rev-vdW-DF2": 1169, "PBEsol": 1152}}, {"assignment": "bend of NH on two Si", "at": "N101", "share_percent": 71, "mixed_with": "antisymmetric Si–N stretch of NH on two Si (26%)", "modes": 1, "harmonic_per_cm": {"r²SCAN+rVV10": 1156, "rev-vdW-DF2": 1128, "PBEsol": 1117}}, {"assignment": "rock of CH₃ on C", "at": "C163 C165", "share_percent": 68, "modes": 2, "harmonic_per_cm": {"r²SCAN+rVV10": 1046, "rev-vdW-DF2": 1015, "PBEsol": 1001}, "range_per_cm": [1045, 1050], "harmonic_with_D_per_cm": 872}, {"assignment": "twist of NH₂ on Ru and Si", "at": "N134", "share_percent": 29, "mixed_with": "rock of CH₃ on C (16%)", "modes": 2, "harmonic_per_cm": {"r²SCAN+rVV10": 1020, "rev-vdW-DF2": 993, "PBEsol": 986}, "range_per_cm": [1018, 1022], "harmonic_with_D_per_cm": 804}, {"assignment": "rock of CH₃ on C", "at": "C163 C165", "share_percent": 55, "mixed_with": "rock of CH₂ on C and Ru (18%)", "modes": 2, "harmonic_per_cm": {"r²SCAN+rVV10": 999, "rev-vdW-DF2": 970, "PBEsol": 954}, "harmonic_with_D_per_cm": 782, "normal_intensity_km_per_mol": {"r²SCAN+rVV10": 1.5, "rev-vdW-DF2": 0.7, "PBEsol": 0.9}}, {"assignment": "wag of CH₂ on C and Ru", "at": "C166", "modes": 1, "harmonic_per_cm": {"r²SCAN+rVV10": 984, "rev-vdW-DF2": 959, "PBEsol": 948}, "harmonic_with_D_per_cm": 761}, {"assignment": "wag of NH₂ on Ru and Si", "at": "N134", "share_percent": 65, "modes": 1, "harmonic_per_cm": {"r²SCAN+rVV10": 948, "rev-vdW-DF2": 935, "PBEsol": 931}}, {"assignment": "antisymmetric Si–N stretch of NH on two Si", "at": "N101", "share_percent": 46, "modes": 1, "harmonic_per_cm": {"r²SCAN+rVV10": 927, "rev-vdW-DF2": 906, "PBEsol": 909}, "normal_intensity_km_per_mol": {"r²SCAN+rVV10": 0.1, "rev-vdW-DF2": 0.1, "PBEsol": 0.0}, "bond_Å": {"r²SCAN+rVV10": 1.71, "rev-vdW-DF2": 1.718, "PBEsol": 1.716}, "force_constant_eV_per_Å2": 20.4}, {"assignment": "C–C stretch of CH₃ on C", "at": "C163 C165", "share_percent": 25, "mixed_with": "antisymmetric Si–N stretch of NH on two Si (17%)", "modes": 1, "harmonic_per_cm": {"r²SCAN+rVV10": 925, "rev-vdW-DF2": 902, "PBEsol": 907}, "bond_Å": {"r²SCAN+rVV10": 1.499, "rev-vdW-DF2": 1.503, "PBEsol": 1.496}, "force_constant_eV_per_Å2": 20.5}, {"assignment": "rock of NH₂ on Si", "at": "N153", "share_percent": 70, "coupling_percent": 4, "modes": 1, "harmonic_per_cm": {"r²SCAN+rVV10": 903, "rev-vdW-DF2": 882, "PBEsol": 876}, "harmonic_with_D_per_cm": 740, "normal_intensity_km_per_mol": {"r²SCAN+rVV10": 1.8, "rev-vdW-DF2": 2.2, "PBEsol": 2.1}}, {"assignment": "wag of CH₂ on C and Ru", "at": "C161", "share_percent": 74, "modes": 1, "harmonic_per_cm": {"r²SCAN+rVV10": 895, "rev-vdW-DF2": 874, "PBEsol": 870}, "harmonic_with_D_per_cm": 701}, {"assignment": "Si–N stretch of NH₂ on Si", "at": "N143 N144 N152", "share_percent": 66, "mixed_with": "motion of the slab's own bonds (16%)", "modes": 3, "harmonic_per_cm": {"r²SCAN+rVV10": 869, "rev-vdW-DF2": 844, "PBEsol": 856}, "range_per_cm": [864, 880], "by_field_per_cm": {"normal": 877, "in_plane": 867}, "harmonic_with_D_per_cm": 822, "bond_Å": {"r²SCAN+rVV10": 1.711, "rev-vdW-DF2": 1.723, "PBEsol": 1.716}, "force_constant_eV_per_Å2": 22.2}, {"assignment": "rock of NH₂ on Si", "at": "N143 N144 N152", "share_percent": 75, "modes": 2, "harmonic_per_cm": {"r²SCAN+rVV10": 842, "rev-vdW-DF2": 825, "PBEsol": 832}, "range_per_cm": [837, 857], "by_field_per_cm": {"normal": 857, "in_plane": 842}, "harmonic_with_D_per_cm": 678}, {"assignment": "twist of CH₂ on C and Ru", "at": "C166", "share_percent": 48, "mixed_with": "rock of CH₂ on C and Ru (40%)", "modes": 1, "harmonic_per_cm": {"r²SCAN+rVV10": 841, "rev-vdW-DF2": 815, "PBEsol": 813}, "harmonic_with_D_per_cm": 620, "normal_intensity_km_per_mol": {"r²SCAN+rVV10": 0.5, "rev-vdW-DF2": 0.4, "PBEsol": 0.2}}, {"assignment": "Si–N stretch of NH₂ on Si", "at": "N153", "share_percent": 79, "mixed_with": "motion of the slab's own bonds (17%)", "modes": 1, "harmonic_per_cm": {"r²SCAN+rVV10": 808, "rev-vdW-DF2": 779, "PBEsol": 786}, "harmonic_with_D_per_cm": 775, "bond_Å": {"r²SCAN+rVV10": 1.747, "rev-vdW-DF2": 1.763, "PBEsol": 1.759}, "force_constant_eV_per_Å2": 18.0}, {"assignment": "twist of CH₂ on C and Ru", "at": "C161", "share_percent": 47, "mixed_with": "rock of CH₂ on C and Ru (30%)", "modes": 1, "harmonic_per_cm": {"r²SCAN+rVV10": 777, "rev-vdW-DF2": 754, "PBEsol": 756}}, {"assignment": "Si–N stretch of NH₂ on Ru and Si", "at": "N134", "share_percent": 75, "mixed_with": "motion of the slab's own bonds (15%)", "modes": 1, "harmonic_per_cm": {"r²SCAN+rVV10": 761, "rev-vdW-DF2": 733, "PBEsol": 742}, "bond_Å": {"r²SCAN+rVV10": 1.78, "rev-vdW-DF2": 1.796, "PBEsol": 1.791}, "force_constant_eV_per_Å2": 14.5}, {"assignment": "C–C stretch of CH₃ on C", "at": "C163 C165", "share_percent": 44, "mixed_with": "C–C stretch of C on three C and Ru (17%)", "modes": 1, "harmonic_per_cm": {"r²SCAN+rVV10": 734, "rev-vdW-DF2": 717, "PBEsol": 722}, "harmonic_with_D_per_cm": 653, "bond_Å": {"r²SCAN+rVV10": 1.499, "rev-vdW-DF2": 1.503, "PBEsol": 1.496}, "force_constant_eV_per_Å2": 20.5}, {"assignment": "wag of NH₂ on Si", "at": "N153", "share_percent": 47, "mixed_with": "bend of NH on two Si (22%)", "coupling_percent": 7, "modes": 1, "harmonic_per_cm": {"r²SCAN+rVV10": 716, "rev-vdW-DF2": 702, "PBEsol": 705}}, {"assignment": "antisymmetric Ru–C stretch of C on O and Ru", "at": "C179 C181", "share_percent": 40, "mixed_with": "skeletal bend at C on three C and Ru (18%)", "coupling_percent": 5, "modes": 1, "harmonic_per_cm": {"r²SCAN+rVV10": 481, "rev-vdW-DF2": 468, "PBEsol": 478}, "normal_intensity_km_per_mol": {"r²SCAN+rVV10": 0.4, "rev-vdW-DF2": 0.4, "PBEsol": 0.2}, "bond_Å": {"r²SCAN+rVV10": 1.869, "rev-vdW-DF2": 1.878, "PBEsol": 1.862}, "force_constant_eV_per_Å2": 12.3}, {"assignment": "skeletal bend at C on three C and Ru", "at": "C162 C164", "share_percent": 32, "modes": 2, "harmonic_per_cm": {"r²SCAN+rVV10": 435, "rev-vdW-DF2": 416, "PBEsol": 417}, "range_per_cm": [423, 453], "harmonic_with_D_per_cm": 381, "normal_intensity_km_per_mol": {"r²SCAN+rVV10": 0.5, "rev-vdW-DF2": 0.2, "PBEsol": 0.7}}], "strongest_left_out_for_their_coupling": ["torsion of NH₂ on Si", "antisymmetric Ru–C stretch of C on O and Ru", "rock of NH₂ on Ru and Si", "antisymmetric Si–N stretch of NH on two Si", "skeletal bend at C on O and Ru", "symmetric Si–N stretch of NH on two Si"]}, "difference_spectrum": {"about": "r²SCAN+rVV10's harmonic spectrum of the moving groups alone, after the step less before, for a field along the normal, with Gaussian lines 20 cm⁻¹ wide at half height. A band that only shifts makes a loss beside a gain, though one of the two can be too low or too weak to be listed. Gases aren't included. Nor are any groups that were held, whose intensities can change by as much or more, as an adsorbate screens or turns them.", "peaks": [{"per_cm": 3633, "mostly": "antisymmetric N–H stretch of hydrogen-bonded NH₂ on Si"}, {"per_cm": 3600, "mostly": "antisymmetric N–H stretch of weakly hydrogen-bonded NH₂ on Si"}, {"per_cm": 3529, "mostly": "symmetric N–H stretch of hydrogen-bonded NH₂ on Si"}, {"per_cm": 3395, "mostly": "N–H stretch of weakly hydrogen-bonded NH on two Si"}, {"per_cm": 3373, "mostly": "symmetric N–H stretch of hydrogen-bonded NH₂ on Ru and Si"}, {"per_cm": 3079, "mostly": "symmetric C–H stretch of CH₂ on C and Ru"}, {"per_cm": 3004, "mostly": "symmetric C–H stretch of CH₃ on C"}, {"per_cm": 1566, "mostly": "scissor of NH₂ on Si"}, {"per_cm": 1536, "mostly": "scissor of NH₂ on Si"}, {"per_cm": 1226, "mostly": "bend of NH on two Si"}, {"per_cm": 1197, "mostly": "bend of NH on two Si"}, {"per_cm": 1156, "mostly": "bend of NH on two Si"}], "held_groups": "By PBEsol's forces in fields of ±0.1 V/Å, and with each bond as a local mode, the held bonds' stretches' summed normal intensity goes from 172 to 143 km/mol for 15 N–H."}, "notes": ["One torsion of CH₃ on C after the step is left out, for its numerical noise."], "run_times": ["r²SCAN+rVV10 relaxation in VASP, after a rough warm-up in PBEsol, 2 runs (159 to 180 atoms): 837 to 3,514 s each on 32 vCPUs (AMD EPYC).", "r²SCAN+rVV10 force constants and dipole derivatives by finite differences in VASP, after a rough warm-up in PBEsol, 25 runs (159 to 180 atoms): 1,017 to 10,576 s each on 32 vCPUs (AMD EPYC, Intel Xeon).", "rev-vdW-DF2 relaxation in VASP, after a rough warm-up in PBEsol, 2 runs (159 to 180 atoms): 1,133 to 3,984 s each on 16 vCPUs (Intel Xeon).", "rev-vdW-DF2 force constants and dipole derivatives by finite differences in VASP, after a rough warm-up in PBEsol, 21 runs (159 to 180 atoms): 921 to 10,860 s each on 16 vCPUs (AMD EPYC, Intel Xeon).", "PBEsol relaxation in VASP, after a rough warm-up in PBEsol, 2 runs (159 to 180 atoms): 748 to 2,620 s each on 16 vCPUs (AMD EPYC).", "PBEsol force constants and dipole derivatives by finite differences in VASP, after a rough warm-up in PBEsol, 21 runs (159 to 180 atoms): 555 to 5,917 s each on 16 vCPUs (AMD EPYC, Intel Xeon).", "PBEsol Born charges by perturbation theory in VASP, after a rough warm-up in PBEsol, 2 runs (159 to 180 atoms): 1,952 to 2,096 s each on 16 vCPUs (AMD EPYC).", "PBEsol forces in two fields along the normal in VASP, after a rough warm-up in PBEsol, 2 runs (159 to 180 atoms): 367 to 638 s each on 16 vCPUs (AMD EPYC)."]}